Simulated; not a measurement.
{"series": "Responses to fields and strains: Al0.75Sc0.25N with n La on cation sites, in a cell of 48 formula units, as a film at +1% strain", "what_changes": "the number n", "about": "These values are gathered from the members' own records, and the series may have further members that aren't given here. A pair of members is compared in the methods that have both. The methods disagree on it if two put it in opposite orders, each by more than any stated margin, and it's otherwise too close to tell if one is within that margin. Signs are counted likewise. A percentage is null where the mean size is within the margin. Agreement between methods doesn't show that they're right.", "quantities": [{"quantity": "the wurtzite phase's static permittivity along c", "methods_and_checks": ["DFT, for one domain at 0 K, from structures that the learned potential PET-MAD proposed. Each functional has its own relaxations. Against measurements, the static permittivity of stress-free cells in r²SCAN+rVV10 had errors of −35 to +15% (9 values) in AlN and its alloys."], "members": [{"member": "n = 0 (Al36Sc12N48)", "r²SCAN+rVV10": 12.62, "r²SCAN": 12.62, "PBEsol": 13.58, "LDA": 13.38}, {"member": "n = 4 (Al32Sc12La4N48)", "r²SCAN+rVV10": 15.27, "r²SCAN": 15.33, "PBEsol": 16.47, "LDA": 16.22}, {"member": "n = 8 (Al28Sc12La8N48)", "r²SCAN+rVV10": 16.5, "r²SCAN": 16.68, "PBEsol": 17.58, "LDA": 17.26}], "agreement": {"margin": 0.05, "all methods": {"on_each_member's_sign": {"agree": 3, "disagree": 0}, "on_each_pair's_order": {"agree": 3, "disagree": 0}}, "r²SCAN against r²SCAN+rVV10": {"on_each_member's_sign": {"agree": 3, "disagree": 0}, "on_each_pair's_order": {"agree": 3, "disagree": 0}, "mean_difference": 0.08, "mean_absolute_difference_as_percent_of_the_mean_size": 0.5, "mean_absolute_difference_in_changes_between_members_as_percent_of_their_mean_size": 4.6}, "PBEsol against r²SCAN+rVV10": {"on_each_member's_sign": {"agree": 3, "disagree": 0}, "on_each_pair's_order": {"agree": 3, "disagree": 0}, "mean_difference": 1.08, "mean_absolute_difference_as_percent_of_the_mean_size": 7.3, "mean_absolute_difference_in_changes_between_members_as_percent_of_their_mean_size": 6.2}, "LDA against r²SCAN+rVV10": {"on_each_member's_sign": {"agree": 3, "disagree": 0}, "on_each_pair's_order": {"agree": 3, "disagree": 0}, "mean_difference": 0.823, "mean_absolute_difference_as_percent_of_the_mean_size": 5.6, "mean_absolute_difference_in_changes_between_members_as_percent_of_their_mean_size": 4.9}}}, {"quantity": "the wurtzite phase's e33, in C/m²", "methods_and_checks": ["DFT, for one domain at 0 K, from structures that the learned potential PET-MAD proposed. Each functional has its own relaxations. Against measurements, the constants e of stress-free cells in r²SCAN+rVV10 had errors of −13 to +24% (14 values) in AlN and its alloys."], "members": [{"member": "n = 0 (Al36Sc12N48)", "r²SCAN+rVV10": 2.56, "r²SCAN": 2.48, "PBEsol": 2.72, "LDA": 2.87}, {"member": "n = 4 (Al32Sc12La4N48)", "r²SCAN+rVV10": 2.48, "r²SCAN": 2.42, "PBEsol": 2.69, "LDA": 2.8}, {"member": "n = 8 (Al28Sc12La8N48)", "r²SCAN+rVV10": 2.25, "r²SCAN": 2.18, "PBEsol": 2.45, "LDA": 2.57}], "agreement": {"margin": 0.015, "all methods": {"on_each_member's_sign": {"agree": 3, "disagree": 0}, "on_each_pair's_order": {"agree": 3, "disagree": 0}}, "r²SCAN against r²SCAN+rVV10": {"on_each_member's_sign": {"agree": 3, "disagree": 0}, "on_each_pair's_order": {"agree": 3, "disagree": 0}, "mean_difference": -0.07, "mean_absolute_difference_as_percent_of_the_mean_size": 2.9, "mean_absolute_difference_in_changes_between_members_as_percent_of_their_mean_size": 6.5}, "PBEsol against r²SCAN+rVV10": {"on_each_member's_sign": {"agree": 3, "disagree": 0}, "on_each_pair's_order": {"agree": 3, "disagree": 0}, "mean_difference": 0.19, "mean_absolute_difference_as_percent_of_the_mean_size": 7.8, "mean_absolute_difference_in_changes_between_members_as_percent_of_their_mean_size": 16.1}, "LDA against r²SCAN+rVV10": {"on_each_member's_sign": {"agree": 3, "disagree": 0}, "on_each_pair's_order": {"agree": 3, "disagree": 0}, "mean_difference": 0.317, "mean_absolute_difference_as_percent_of_the_mean_size": 13.0, "mean_absolute_difference_in_changes_between_members_as_percent_of_their_mean_size": 3.2}}}, {"quantity": "the wurtzite phase's d33 with its plane clamped, in pm/V", "methods_and_checks": ["DFT, for one domain at 0 K, from structures that the learned potential PET-MAD proposed. Each functional has its own relaxations. Against measurements, the constants d of stress-free cells in r²SCAN+rVV10 had errors of −22 to +28% (9 values) in AlN and its alloys."], "members": [{"member": "n = 0 (Al36Sc12N48)", "r²SCAN+rVV10": 11.45, "r²SCAN": 10.96, "PBEsol": 13.73, "LDA": 14.14}, {"member": "n = 4 (Al32Sc12La4N48)", "r²SCAN+rVV10": 11.36, "r²SCAN": 11.09, "PBEsol": 13.82, "LDA": 13.78}, {"member": "n = 8 (Al28Sc12La8N48)", "r²SCAN+rVV10": 11.23, "r²SCAN": 10.92, "PBEsol": 13.69, "LDA": 13.91}], "agreement": {"margin": 0.05, "all methods": {"on_each_member's_sign": {"agree": 3, "disagree": 0}, "on_each_pair's_order": {"agree": 0, "disagree": 2, "too_close_to_tell": 1}}, "r²SCAN against r²SCAN+rVV10": {"on_each_member's_sign": {"agree": 3, "disagree": 0}, "on_each_pair's_order": {"agree": 1, "disagree": 1, "too_close_to_tell": 1}, "mean_difference": -0.357, "mean_absolute_difference_as_percent_of_the_mean_size": 3.1, "mean_absolute_difference_in_changes_between_members_as_percent_of_their_mean_size": 100.0}, "PBEsol against r²SCAN+rVV10": {"on_each_member's_sign": {"agree": 3, "disagree": 0}, "on_each_pair's_order": {"agree": 1, "disagree": 1, "too_close_to_tell": 1}, "mean_difference": 2.4, "mean_absolute_difference_as_percent_of_the_mean_size": 21.2, "mean_absolute_difference_in_changes_between_members_as_percent_of_their_mean_size": 81.8}, "LDA against r²SCAN+rVV10": {"on_each_member's_sign": {"agree": 3, "disagree": 0}, "on_each_pair's_order": {"agree": 2, "disagree": 1}, "mean_difference": 2.6, "mean_absolute_difference_as_percent_of_the_mean_size": 22.9, "mean_absolute_difference_in_changes_between_members_as_percent_of_their_mean_size": 122.7}}}, {"quantity": "the wurtzite phase's thickness coupling kt², in %", "methods_and_checks": ["DFT, for one domain at 0 K, from structures that the learned potential PET-MAD proposed. Each functional has its own relaxations. Against measurements, the coupling of stress-free cells in r²SCAN+rVV10 had errors of −4 to +94% (7 values) in AlN and its alloys."], "members": [{"member": "n = 0 (Al36Sc12N48)", "r²SCAN+rVV10": 20.8, "r²SCAN": 19.6, "PBEsol": 23.7, "LDA": 25.5}, {"member": "n = 4 (Al32Sc12La4N48)", "r²SCAN+rVV10": 17.3, "r²SCAN": 16.5, "PBEsol": 20.3, "LDA": 21.2}, {"member": "n = 8 (Al28Sc12La8N48)", "r²SCAN+rVV10": 14.7, "r²SCAN": 13.9, "PBEsol": 17.7, "LDA": 19.0}], "agreement": {"margin": 0.15, "all methods": {"on_each_member's_sign": {"agree": 3, "disagree": 0}, "on_each_pair's_order": {"agree": 3, "disagree": 0}}, "r²SCAN against r²SCAN+rVV10": {"on_each_member's_sign": {"agree": 3, "disagree": 0}, "on_each_pair's_order": {"agree": 3, "disagree": 0}, "mean_difference": -0.933, "mean_absolute_difference_as_percent_of_the_mean_size": 5.3, "mean_absolute_difference_in_changes_between_members_as_percent_of_their_mean_size": 6.6}, "PBEsol against r²SCAN+rVV10": {"on_each_member's_sign": {"agree": 3, "disagree": 0}, "on_each_pair's_order": {"agree": 3, "disagree": 0}, "mean_difference": 2.97, "mean_absolute_difference_as_percent_of_the_mean_size": 16.9, "mean_absolute_difference_in_changes_between_members_as_percent_of_their_mean_size": 1.6}, "LDA against r²SCAN+rVV10": {"on_each_member's_sign": {"agree": 3, "disagree": 0}, "on_each_pair's_order": {"agree": 3, "disagree": 0}, "mean_difference": 4.3, "mean_absolute_difference_as_percent_of_the_mean_size": 24.4, "mean_absolute_difference_in_changes_between_members_as_percent_of_their_mean_size": 13.1}}}, {"quantity": "the wurtzite phase's C33, in GPa", "methods_and_checks": ["DFT, for one domain at 0 K, from structures that the learned potential PET-MAD proposed. Each functional has its own relaxations. Against measurements, the stiffness of stress-free cells in r²SCAN+rVV10 had errors of −16 to +14% (19 values) in AlN and its alloys."], "members": [{"member": "n = 0 (Al36Sc12N48)", "r²SCAN+rVV10": 224.0, "r²SCAN": 226.0, "PBEsol": 198.0, "LDA": 203.0}, {"member": "n = 4 (Al32Sc12La4N48)", "r²SCAN+rVV10": 218.0, "r²SCAN": 218.0, "PBEsol": 195.0, "LDA": 203.0}, {"member": "n = 8 (Al28Sc12La8N48)", "r²SCAN+rVV10": 200.0, "r²SCAN": 200.0, "PBEsol": 179.0, "LDA": 185.0}], "agreement": {"margin": 1.5, "all methods": {"on_each_member's_sign": {"agree": 3, "disagree": 0}, "on_each_pair's_order": {"agree": 2, "disagree": 0, "too_close_to_tell": 1}}, "r²SCAN against r²SCAN+rVV10": {"on_each_member's_sign": {"agree": 3, "disagree": 0}, "on_each_pair's_order": {"agree": 3, "disagree": 0}, "mean_difference": 0.667, "mean_absolute_difference_as_percent_of_the_mean_size": 0.3, "mean_absolute_difference_in_changes_between_members_as_percent_of_their_mean_size": 8.3}, "PBEsol against r²SCAN+rVV10": {"on_each_member's_sign": {"agree": 3, "disagree": 0}, "on_each_pair's_order": {"agree": 3, "disagree": 0}, "mean_difference": -23.3, "mean_absolute_difference_as_percent_of_the_mean_size": 10.9, "mean_absolute_difference_in_changes_between_members_as_percent_of_their_mean_size": 20.8}, "LDA against r²SCAN+rVV10": {"on_each_member's_sign": {"agree": 3, "disagree": 0}, "on_each_pair's_order": {"agree": 2, "disagree": 0, "too_close_to_tell": 1}, "mean_difference": -17.0, "mean_absolute_difference_as_percent_of_the_mean_size": 7.9, "mean_absolute_difference_in_changes_between_members_as_percent_of_their_mean_size": 25.0}}}]}